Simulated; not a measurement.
{"conductor": "Os (hcp)", "boundary": "(10-14)[1-210] symmetric tilt boundary", "disorientation_deg": 49, "series": ["The resistance of grain boundaries in Os (hcp): symmetric tilt about [1-210]", "The resistance of grain boundaries in Os (hcp): twins by 180° about the boundary's normal", "The resistance of the (10-14)[1-210] symmetric tilt boundary in hcp conductors"], "method": "Landauer transmission at zero bias between two semi-infinite perfect crystals, from plane-wave PAW DFT in our DFT code, in r²SCAN, PBEsol, LAK (the meta-GGA of Lebeda, Aschebrock and Kümmel) and PBEsol+SOC (with spin–orbit coupling), all on one structure. The junction's potential comes from a slab of 101 atoms, with about 15 Å or more of each crystal, k-points that span 38 Å or more, a Gaussian smearing of 0.1 eV and no search for lower electronic states. Each crystal's potential comes from a bulk run of its own. The plane waves fade out smoothly around 540 eV in r²SCAN, 330 eV in PBEsol, 570 eV in LAK and 330 eV in PBEsol+SOC. The conductance per area, G, is averaged over the electrons' energies at 300 K, with the atoms at rest, and is summed over 374 inequivalent k-points in r²SCAN, which the program refined. With G₁ and G₂ the perfect crystals' ballistic conductances, the specific resistance is 1/G − (1/G₁ + 1/G₂)/2, a formula that takes the arriving electrons' directions to be randomised. 1 fΩ m² is 10⁻¹⁵ Ω m². In r²SCAN, PBEsol, LAK and PBEsol+SOC we left out the program's second self-consistent run, at 300 K and on refined k-points.", "structure_found_by": "The clean boundary is flat, ordered and at 0 K. 1,102 trials on interatomic potentials, ranked by the learned potential PET-MAD, proposed its forms. r²SCAN relaxed the best in a periodic bicrystal, whose boundaries are about 13 Å apart, and this is the lowest that ended soundly, or the simplest that ties with it. It was then set between two perfect crystals at r²SCAN's lattice, which were held at the offset of that bicrystal's grains, and r²SCAN relaxed the 19 Å between them again, in a slab with about 7 Å or more of each.", "tests": "On 15 ordered grain boundaries in 11 conductors, 25 Å of each crystal in the slab changed the resistance by at most 0.5%. Relaxing a region about 10 Å thicker around each of those boundaries changed its resistance by at most 2%. As a second code, SIESTA with TBtrans repeated 200 of our smaller ordered boundaries in PBEsol, on the same structures and by the same formula. Of those, 95 had a guest, and 183 were drawn at random. It gave no result on 2 more. Our DFT code's whole resistance differed from SIESTA's by a median 1.3%, and by at most 20%.", "lab_check": "This method missed its lab check. As a share of what measured polycrystals show for each boundary crossed, which is itself uncertain by up to twofold, the median resistance of clean coincidence boundaries was about 90% in Al, 20% in Cu and 20% in Ni. Against less certain measurements it was about 50% in Au and 80% in Mo. Aluminium's coherent twin resisted 9 times as much as in its one measurement, in each of two programs. Earlier studies by this method missed too, as real boundaries in bulk metals resisted more than the calculated ones.", "doubts": ["Some of these results are doubtful; see the notes after them."], "results": {"r²SCAN": {"specific_resistance_fOhm_m2": 0.811, "conductance_per_fOhm_m2": 0.6742, "perfect_crystal's_ballistic_conductance_per_fOhm_m2": 1.49, "percent_of_channels_reflected": 54.7, "program's_estimate_of_the_k_sum's_error_in_the_conductance_percent": 0.8}, "PBEsol": {"specific_resistance_fOhm_m2": 0.796, "conductance_per_fOhm_m2": 0.6817, "perfect_crystal's_ballistic_conductance_per_fOhm_m2": 1.49, "percent_of_channels_reflected": 54.3, "program's_estimate_of_the_k_sum's_error_in_the_conductance_percent": 0.9}, "LAK": {"specific_resistance_fOhm_m2": 0.86, "conductance_per_fOhm_m2": 0.6468, "perfect_crystal's_ballistic_conductance_per_fOhm_m2": 1.46, "percent_of_channels_reflected": 55.6, "program's_estimate_of_the_k_sum's_error_in_the_conductance_percent": 0.9}, "PBEsol+SOC": {"specific_resistance_fOhm_m2": 0.828, "conductance_per_fOhm_m2": 0.6533, "perfect_crystal's_ballistic_conductance_per_fOhm_m2": 1.42, "percent_of_channels_reflected": 54.1, "program's_estimate_of_the_k_sum's_error_in_the_conductance_percent": 0.9}}, "range_across_methods_as_percent_of_their_mean": 7.8, "resistivity_that_one_such_boundary_across_a_line_every_10_nm_would_add_uOhm_cm": {"r²SCAN": 8.11, "PBEsol": 7.96, "LAK": 8.6, "PBEsol+SOC": 8.28}, "copper_calculated_likewise": {"boundary": "Σ5 (210)[001] symmetric tilt boundary", "specific_resistance_fOhm_m2": {"r²SCAN": 0.142, "PBEsol": 0.14, "LAK": 0.146}, "this_boundary's_over_that": {"r²SCAN": 5.7, "PBEsol": 5.7, "LAK": 5.9}}, "the_boundary": {"about": "In r²SCAN, for the clean boundary in the periodic bicrystal. A bond joins atoms within 3.28 Å. An atom is disturbed if its neighbours lie, as a root mean square, over a tenth of the shortest bond from their places in either grain.", "lattice_constants_A": [2.738, 2.738, 4.318], "energy_J_m2": 2.233, "excess_volume_A3_per_A2": 0.27, "repeat's_area_A2": 28.5, "the_boundary's_plane_is": "no mirror or glide plane", "disturbed_atoms_per_nm2": 31.5, "net_bonds_missing_per_nm2": 21.0, "shortest_distances_A": {"bicrystal": {"Os–Os": 2.52}, "bulk": {"Os–Os": 2.68}}}, "its_electrons": {"method": "r²SCAN", "percent_reflected_at_0.15_eV_below_the_Fermi_level_at_it_and_0.15_eV_above": [55, 55, 54], "least_and_most_Bader_charge_e": {"between_the_crystals": {"Os": [-0.06, 0.03]}, "in_the_lower_crystal": {"Os": 0.0}}}, "structure": {"repeat_in_the_plane_A": [[2.738, 0.0, 0.0], [0.0, 10.4212, 0.0]], "lower_crystal": {"fills_the_heights_below_A": 3.337, "vectors_A": [[-2.738, 0.0, 0.0], [0.0, -10.4212, 0.0], [1.369, 2.1581, 0.9824]], "atoms_A": [["Os", 2.054, 0.969, 6.611], ["Os", 3.423, 2.583, 4.974]]}, "atoms_between_A": [["Os", 0.685, 4.914, 3.67], ["Os", 2.054, 0.419, 3.987], ["Os", 2.054, 7.066, 4.655], ["Os", 0.685, 2.58, 4.974], ["Os", 0.685, 9.225, 5.626], ["Os", 2.054, 4.739, 5.983], ["Os", 2.054, 0.97, 6.592], ["Os", 0.685, 6.879, 6.949], ["Os", 0.685, 3.134, 7.599], ["Os", 2.054, 9.051, 7.916], ["Os", 2.054, 5.27, 8.643], ["Os", 0.685, 0.802, 8.857], ["Os", 0.685, 7.447, 9.553], ["Os", 2.054, 2.958, 9.911], ["Os", 2.054, 9.63, 10.501], ["Os", 0.685, 5.119, 10.954], ["Os", 0.685, 1.366, 11.46], ["Os", 2.054, 7.294, 11.804], ["Os", 2.054, 3.436, 12.608], ["Os", 0.685, 9.3, 12.737], ["Os", 0.685, 1.465, 13.974], ["Os", 2.054, 5.968, 13.967], ["Os", 2.054, 9.877, 14.881], ["Os", 0.685, 3.902, 14.949], ["Os", 0.685, 7.629, 15.577], ["Os", 2.054, 1.748, 16.147], ["Os", 2.054, 5.487, 16.663], ["Os", 0.685, 9.976, 17.12], ["Os", 0.685, 3.383, 17.681], ["Os", 2.054, 7.812, 17.951], ["Os", 2.054, 1.181, 18.711], ["Os", 0.685, 5.687, 18.979], ["Os", 0.685, 9.418, 19.661], ["Os", 2.054, 3.522, 19.981], ["Os", 2.054, 7.282, 20.617], ["Os", 0.685, 1.354, 20.973], ["Os", 0.685, 5.128, 21.61], ["Os", 2.054, 9.619, 21.948], ["Os", 2.054, 2.98, 22.607]], "upper_crystal": {"fills_the_heights_above_A": 22.765, "vectors_A": [[2.738, 0.0, 0.0], [0.0, 10.4212, 0.0], [-1.369, -2.1581, 0.9824]], "atoms_A": [["Os", 0.685, 9.452, 19.654], ["Os", -0.685, 7.838, 18.017]]}}, "notes_on_the_results": {"doubts": ["In the transmission's longer slab r²SCAN leaves a force of 0.25 eV/Å on a relaxed atom."]}, "run_times": ["r²SCAN relaxation between two leads, in our DFT code (67 atoms): 16 s on one H100.", "r²SCAN transmission in our DFT code (101 atoms): 584 s on 32 vCPUs (AMD EPYC).", "PBEsol transmission in our DFT code (101 atoms): 56 s on one H100.", "LAK transmission in our DFT code (101 atoms): 2,461 s on 32 vCPUs (AMD EPYC 9755).", "PBEsol+SOC transmission in our DFT code (101 atoms): 191 s on one H100."]}